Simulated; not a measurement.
{"material": "anatase TiO₂ with 5 Ge for Ti in 8 formula units, with its cations in a quasi-random order, stress-free", "wanted": "its permittivity, soft modes and gap, as a capacitor's dielectric", "series": ["anatase TiO₂ with 5 M for Ti in 8 formula units, with its cations in a quasi-random order, stress-free: M changes", "anatase TiO₂ with n times 1 Ge for Ti, with its cations in a quasi-random order, stress-free: the share changes"], "method": "Plane-wave PAW DFT in VASP 6.6.1 (a patched build, r10 and r13), at 0 K and without spin, in a neutral periodic cell, Ti₃Ge₅O₁₆. It has a cutoff of 600 eV, mostly the GW potentials, a correction for Pulay stress, and 8 k-points, moved a quarter of a step off Γ. Its cations' order is the one in that cell whose pair correlations are nearest to a random alloy's. The learned potential PET-MAD searched for distortions from 34 shaken starts, and PBEsol relaxed its lowest minimum. Each functional relaxed the atoms and the lattice itself, and went on downhill wherever a vibration at Γ was unstable, alone or with a strain, whose stiffness was taken from the learned potential. So only distortions with this cell's period were tried. Force constants are by central differences: along all 69 directions in PBEsol, and along the soft and polar ones (15 in r²SCAN+rVV10 and 13 in the LDA) in the others, with PBEsol's between the rest. Optical permittivities and Born charges are by perturbation theory, which VASP doesn't have for meta-GGAs. So each permittivity that is labelled r²SCAN+rVV10 has that functional's structure and forces, but PBEsol's optical part and Born charges on that structure. For fields of 1 MV/cm, the atoms are relaxed at fixed strain under the field's forces on their zero-field Born charges, with the symmetry that the field leaves. Gaps are on a finer mesh through Γ. A hybrid's is for the r²SCAN+rVV10 structure, as PBEsol's gap there plus the hybrid's change from it on a coarse mesh. The dielectric-dependent hybrid is PBE0 with its share of exact exchange set to 1 over PBEsol's mean optical permittivity there. In r²SCAN+rVV10 the force on an atom of Ge has a numerical ripple as it crosses the real-space grid. That was measured by sliding the whole crystal rigidly, at one k-point, and taken off the force constants, though some of it remains in the structure and in the values in a field. ", "definitions": "Permittivities are relative and at fixed strain, for one domain with classical ions at 0 K, and have no part from moving walls, hopping defects or carriers. a, b and c are the conventional axes of the ideal anatase structure, as this cell deforms them. Where it shears them, values along a, b and c are along the three perpendicular directions that lie nearest to them. A mean is a third of the trace. A numerical range is for every force constant being 0.1 eV/Å² stiffer or softer, and a permittivity is given as over a value where a direction that carries a dipole is too flat to resolve. The permittivity between two fields is the change in electric displacement over the change in field, each applied to the relaxed cell. An axis's soft mode is the lowest transverse vibration that gives at least a tenth of the ions' permittivity along it, or else the one that gives most. Where several give about a tenth, a slight change in the forces can change which that is. A negative frequency is an imaginary one. A polar distortion is one that allows a polarisation which the ions on their ideal sites wouldn't, and may be only a dopant's off-centring. Shifts are from the nearest ideal sites, less the anions' mean shift. Their polarisation has no part from the electrons, and includes that of the atoms that move around a dopant or vacancy, which isn't ferroelectricity. Space groups hold within 0.012 Å, and coordinations are Hoppe's effective ones. A cell's framework is the bonds of the cations on Ti's sites, up to 1.3 times each one's mean length. The cell counts as its phase while it keeps most of the ideal framework's bonds, gains few others, and keeps roughly its shape, so it may be tilted, distorted, or rebuilt around a dopant.", "known_errors": ["Against measurements, where the first method is judged by marks that were set beforehand. In these checks alone, a cell with any polar distortion counts as having a 1/ε of 0, since none of the measured crystals is ferroelectric.", "1/ε of rutile, anatase, SnO₂ and GeO₂ at room temperature, in r²SCAN+rVV10, PBEsol and the LDA: 7 values are off by a mean 27%, 31% and 21%, or with signs −23%, −31% and −19% (mark 20%). That misses.", "1/ε of rutile, titanates and BaZrO₃ under 50 K, in r²SCAN+rVV10, PBEsol and the LDA: 6 values are off by a mean 32%, 49% and 31%, or with signs −27%, −49% and −2.7% (mark 20%). That misses.", "1/ε between undoped oxides or their axes, in r²SCAN+rVV10, PBEsol and the LDA: 20 changes are off by 23%, 24% and 26% of their mean size (mark 50%); the sign is right in 20, 20 and 20 of 20 (mark 80%). That passes. Scored again afterwards, with each polar cell's own permittivity: 20 changes are off by 24%, 26% and 26% of their mean size; the sign is right in 20, 19 and 20 of 20.", "1/ε with doping or alloying, in rutile, perovskites and MgO, where Al in rutile has only a sign, in r²SCAN+rVV10, PBEsol and the LDA: 7 changes are off by 132%, 122% and 136% of their mean size (mark 50%); the sign is right in 8, 5 and 7 of 10 (mark 80%). That misses. Scored again afterwards, with each polar cell's own permittivity: 7 changes are off by 62%, 72% and 63% of their mean size; the sign is right in 8, 6 and 7 of 10.", "SrTiO₃'s permittivity between ±1 MV/cm at room temperature, from a fit that is probably extrapolated, and which of two directions in rutile a field lowers more, in r²SCAN+rVV10, PBEsol and the LDA: 1 value is off by 39%, 54% and 17%, or with signs 39%, 54% and 17% (mark 30%); the sign is right in 1, 1 and 1 of 1 (mark 100%). That misses.", "Undoped oxides' soft modes at room temperature, in r²SCAN+rVV10, PBEsol and the LDA: 11 values are off by a mean 17%, 27% and 15%, or with signs −14%, −27% and −9% (mark 15%). That misses.", "Undoped oxides' lattice constants at room temperature, in r²SCAN+rVV10, PBEsol and the LDA: 12 values are off by a mean 0.2%, 0.3% and 1.2%, or with signs −0.2%, −0.3% and −1.2% (mark 0.5%). That passes.", "Undoped oxides' optical permittivity, which for the first method is PBEsol's on its structure, in r²SCAN+rVV10, PBEsol and the LDA: 7 values are off by a mean 15%, 16% and 15%, or with signs 15%, 16% and 15% (mark 10%). That misses.", "Undoped oxides' gaps, mostly optical ones, in HSE06, the dielectric-dependent hybrid, r²SCAN+rVV10, PBEsol and the LDA: 18 values are off by a mean 8%, 6%, 29%, 42% and 40%, or with signs −2.6%, 3.0%, −29%, −42% and −40% (mark 10%); 11 changes are off by 38%, 20%, 38%, 48% and 43% of their mean size (mark 50%); the sign is right in 10, 11, 10, 9 and 10 of 11 (mark 80%). That passes.", "A ferroelectric cell's permittivity is that of one frozen domain. So a dopant or strain that makes it more polar can lower it here, and yet raise it at room temperature, by bringing the Curie point nearer. No such permittivity has a check against measurements.", "A finer k-mesh moved a soft mode's force constant by up to 0.1 eV/Å² in rutile, anatase and SrTiO₃, which is about 3% of a permittivity of 100, and 30% of one of 1,000. Equivalent axes can differ by as much. Four cases were repeated whole on finer meshes, which moved their gaps by under 1%.", "In the first 63 repeats in Quantum ESPRESSO, with other potentials, PBEsol's 1/ε differed by a median 3%. Soft crystals differed more: KTaO₃'s permittivity was about 330 here and 2,500 there, and BaO's 109 and 75.", "A doped cell is one arrangement, and not an average over them. So the arrangement, and the cell's shape, can decide the sign of a change, and of a trend with the share.", "The learned potential slightly favours polar forms. Of the first 135 cells that were searched again from another seed, two ended lower, by 1 and 4 meV per formula unit. "], "static_permittivity_along_a_b_c": {"r²SCAN+rVV10": [18.2, 18.2, 13.6], "PBEsol": [19.5, 19.5, 13.9], "LDA": [17.8, 17.8, 13.5]}, "mean_static_permittivity": {"r²SCAN+rVV10": 16.7, "PBEsol": 17.7, "LDA": 16.3}, "principal_static_permittivities": {"r²SCAN+rVV10": [12.9, 17.8, 19.4], "PBEsol": [13.2, 19.0, 20.8], "LDA": [12.8, 17.4, 18.9]}, "optical_permittivity_along_a_b_c": {"PBEsol on the r²SCAN+rVV10 structure": [4.91, 4.91, 4.99], "PBEsol": [4.92, 4.92, 5.01], "LDA": [4.86, 4.86, 4.95]}, "along b (the most polarisable axis in PBEsol)": {"static_permittivity's_numerical_range": {"r²SCAN+rVV10": [18.1, 18.3], "PBEsol": [19.4, 19.7], "LDA": [17.7, 17.9]}, "permittivity_between_fields_of_±1_MV_per_cm": {"r²SCAN+rVV10": 18.3, "PBEsol": 19.5, "LDA": 17.8}, "polarisation_gained_in_each_field_uC_per_cm2": {"r²SCAN+rVV10": [1.53, 1.53], "PBEsol": [1.64, 1.64], "LDA": [1.49, 1.49]}, "energy_stored_in_each_field_J_per_cm3": {"r²SCAN+rVV10": [0.77, 0.76], "PBEsol": [0.82, 0.82], "LDA": [0.74, 0.75]}}, "soft_mode_along_a_b_c_per_cm": {"r²SCAN+rVV10": [312, 312, 341], "PBEsol": [295, 295, 320], "LDA": [304, 304, 337]}, "its_share_of_the_ions'_permittivity": {"r²SCAN+rVV10": [0.27, 0.27, 0.11], "PBEsol": [0.3, 0.3, 0.11], "LDA": [0.26, 0.26, 0.12]}, "the_cell's_lowest_and_highest_optical_vibration_per_cm": {"PBEsol": [80, 812]}, "gap_eV": {"r²SCAN+rVV10": 3.1, "PBEsol": 2.68, "LDA": 2.68, "HSE06": 4.41, "dielectric-dependent hybrid": 4.69}, "dielectric-dependent_hybrid's_share_of_exact_exchange": 0.203, "space_group": {"r²SCAN+rVV10": "P2, barely polar", "PBEsol": "P2, barely polar", "LDA": "P2, barely polar"}, "a_b_c_A": {"r²SCAN+rVV10": [3.724, 3.724, 9.286], "PBEsol": [3.732, 3.732, 9.359], "LDA": [3.699, 3.699, 9.291]}, "angles_deg": {"r²SCAN+rVV10": [90.1, 90.1, 90.0], "PBEsol": [90.1, 90.1, 90.0], "LDA": [90.2, 90.2, 90.0]}, "volume_per_formula_unit_A3": {"r²SCAN+rVV10": 32.2, "PBEsol": 32.59, "LDA": 31.78}, "mean_polar_shift_of_Ti_along_a_b_c_A": {"r²SCAN+rVV10": [0.001, -0.001, 0.0], "PBEsol": [0.002, -0.002, 0.0], "LDA": [0.002, -0.002, 0.0]}, "polarisation_of_the_ions'_shifts_by_formal_charges_uC_per_cm2": {"r²SCAN+rVV10": 0.0, "PBEsol": 0.0, "LDA": 0.0}, "what_explains_them_in_r²SCAN+rVV10": {"by_element": {"Ti": {"mean_bond_A": 1.938, "shortest_bond_A": 1.913, "coordination": 6.0, "largest_shift_A": 0.03, "mean_PBEsol_born_charge_along_a_b_c_e": [5.22, 5.22, 5.04]}, "Ge": {"mean_bond_A": 1.892, "shortest_bond_A": 1.872, "coordination": 6.0, "largest_shift_A": 0.04, "mean_PBEsol_born_charge_along_a_b_c_e": [4.65, 4.65, 4.28]}, "O": {"largest_shift_A": 0.06, "mean_PBEsol_born_charge_along_a_b_c_e": [-2.43, -2.43, -2.28]}}, "framework's_bonds": {"ideal": 48, "lost": 0, "new": 0}, "valence_edge": {"over_the_mean_potential_at_the_oxygen_cores_eV": 122.55, "elements'_shares": {"O": 0.97}}, "conduction_edge": {"over_the_mean_potential_at_the_oxygen_cores_eV": 125.65, "elements'_shares": {"Ti": 0.77, "O": 0.12, "Ge": 0.11}}}, "changes": {"from": "anatase TiO₂, stress-free", "1000 over the mean static permittivity": {"r²SCAN+rVV10": 39.0, "PBEsol": 37.4, "LDA": 38.8, "methods_agree_on_the_sign": "yes"}, "the permittivity between fields of ±1 MV/cm along the most polarisable axis": {"r²SCAN+rVV10": -39.0, "PBEsol": -43.1, "LDA": -35.3, "methods_agree_on_the_sign": "yes"}, "the gap, in eV": {"r²SCAN+rVV10": 0.55, "PBEsol": 0.54, "LDA": 0.57, "HSE06": 0.72, "dielectric-dependent hybrid": 1.19, "methods_agree_on_the_sign": "yes"}}, "r²SCAN+rVV10_structure": {"cell_A": [[3.724, 3.724, -0.008], [3.725, -3.725, 0.0], [0.01, 0.01, -9.286]], "fractional_positions": {"Ti": "0.0017 0.5034 0.4984; 0.2500 0.7444 0.7500; 0.4983 0.5034 0.0016", "Ge": "0.5027 0.0041 0.4969; 0.2500 0.2481 0.2500; 0.9973 0.0041 0.0031; 0.7500 0.2416 0.7500; 0.7500 0.7509 0.2500", "O": "0.9988 0.4988 0.2883; 0.9970 0.4939 0.7097; 0.9970 0.0002 0.7972; 0.5007 0.0007 0.2917; 0.2461 0.2493 0.0476; 0.2539 0.2493 0.4524; 0.5030 0.0002 0.7028; 0.9993 0.0007 0.2083; 0.2509 0.7577 0.5391; 0.2491 0.7577 0.9609; 0.5030 0.4939 0.7903; 0.7496 0.2459 0.5445; 0.7531 0.7535 0.0477; 0.7469 0.7535 0.4523; 0.7504 0.2459 0.9555; 0.5012 0.4988 0.2117"}}, "run_times": ["a search with the learned potential PET-MAD (24 atoms): 46 s on 16 vCPUs (Intel Xeon).", "PBEsol relaxation in VASP, 2 runs (24 atoms): 93 to 251 s each on 16 vCPUs (AMD EPYC).", "PBEsol forces on displaced atoms in VASP, 3 runs (24 atoms): 1,146 to 2,540 s each on 16 vCPUs (AMD EPYC).", "r²SCAN+rVV10 relaxation in VASP (24 atoms): 1,432 s on 16 vCPUs (AMD EPYC).", "PBEsol permittivity and Born charges by perturbation theory in VASP, 2 runs (24 atoms): 721 to 878 s each on 16 vCPUs (AMD EPYC).", "r²SCAN+rVV10 forces on displaced atoms in VASP, 6 runs (24 atoms): 468 to 1,381 s each on 16 vCPUs (AMD EPYC, Intel Xeon).", "r²SCAN+rVV10 forces on a crystal that slides across the grid in VASP, 5 runs (24 atoms): 453 to 896 s each on 16 vCPUs (AMD EPYC, Intel Xeon).", "r²SCAN+rVV10 relaxation under constant forces in VASP, 2 runs (24 atoms): 577 to 654 s each on 16 vCPUs (AMD EPYC).", "r²SCAN+rVV10 levels on a fine mesh in VASP (24 atoms): 572 s on 16 vCPUs (AMD EPYC).", "PBEsol relaxation under constant forces in VASP, 2 runs (24 atoms): 79 to 83 s each on 16 vCPUs (Intel Xeon).", "PBEsol levels on a fine mesh in VASP, 2 runs (24 atoms): 226 to 317 s each on 16 vCPUs (AMD EPYC).", "LDA relaxation in VASP (24 atoms): 281 s on 16 vCPUs (AMD EPYC).", "LDA forces on displaced atoms in VASP, 3 runs (24 atoms): 81 to 717 s each on 16 vCPUs (AMD EPYC, Intel Xeon).", "LDA permittivity and Born charges by perturbation theory in VASP (24 atoms): 892 s on 16 vCPUs (AMD EPYC).", "LDA relaxation under constant forces in VASP, 2 runs (24 atoms): 115 to 159 s each on 16 vCPUs (AMD EPYC).", "LDA levels on a fine mesh in VASP (24 atoms): 156 s on 16 vCPUs (Intel Xeon).", "HSE06 single point in VASP (24 atoms): 934 s on 32 vCPUs (AMD EPYC).", "dielectric-dependent hybrid single point in VASP (24 atoms): 972 s on 32 vCPUs (AMD EPYC)."]}